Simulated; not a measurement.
{"series": "HCOOH* + F* → HCOO* + HF*, on the clean faces of conductors", "what_changes": "the face", "about": "These values are gathered from the members' own records, and the series may have further members that aren't given here. A pair of members is compared in the methods that have both. The methods disagree on it if two put it in opposite orders, each by more than any stated margin, and it's otherwise too close to tell if one is within that margin. Signs are counted likewise. A percentage is null where the mean size is within the margin. Agreement between methods doesn't show that they're right.", "quantities": [{"quantity": "the reaction's energy, in eV", "methods_and_checks": ["Plane-wave PAW DFT. rev-vdW-DF2 made the structures and vibrations, from starts that learned potentials proposed, and r²SCAN+rVV10, optB88-vdW and RPBE are single points on those structures. optB88-vdW is close kin to rev-vdW-DF2, so their agreement shows little, and RPBE has no dispersion, so it binds large fragments too weakly. A star marks what is adsorbed. Each fragment is alone in its cell on a clean face, where a film that grows is crowded and rough. Energies are electronic, with no zero-point energy unless they say so. Against 9 binding energies of H, O and small molecules on Ru, Rh and Ir, derived from measurements, the mean absolute error was 0.33 eV (29% of the mean size) in rev-vdW-DF2, 0.49 (43%) in r²SCAN+rVV10, 0.33 (29%) in optB88-vdW and 0.29 (25%) in RPBE. In rev-vdW-DF2, all of them were too strong. RPBE's error is mostly that of NH₃ and two alkanes, which it binds too weakly or not at all. In rev-vdW-DF2, 7 differences between them of over 0.2 eV (0.61 on average) were 25% off, and 100% had the right sign. So rev-vdW-DF2 missed our pass mark (0.2 eV and 25%, with differences under 50% off and 85% right in sign). Trends between faces are barely tested. No measured case had a halogen, a precursor or a large ligand, or was on Mo or a compound."], "members": [{"member": "Ir(100)", "rev-vdW-DF2": -0.34, "r²SCAN+rVV10": -0.24, "optB88-vdW": -0.33, "RPBE": -0.47}, {"member": "Ir(111)", "rev-vdW-DF2": -0.54, "r²SCAN+rVV10": -0.54, "optB88-vdW": -0.52, "RPBE": -0.58}, {"member": "Ir(211)", "rev-vdW-DF2": -0.35, "r²SCAN+rVV10": -0.31, "optB88-vdW": -0.33, "RPBE": -0.4}, {"member": "Mo(110)", "rev-vdW-DF2": 0.54, "r²SCAN+rVV10": 0.64, "optB88-vdW": 0.62, "RPBE": 0.4}, {"member": "Mo(111)", "rev-vdW-DF2": 0.45, "r²SCAN+rVV10": 0.4, "optB88-vdW": 0.5, "RPBE": 0.47}, {"member": "Mo(321)", "rev-vdW-DF2": 0.73, "r²SCAN+rVV10": 0.88, "optB88-vdW": 0.71, "RPBE": 0.61}, {"member": "Pt(111)", "rev-vdW-DF2": -0.6, "r²SCAN+rVV10": -0.6, "optB88-vdW": -0.59, "RPBE": -0.62}, {"member": "Rh(111)", "rev-vdW-DF2": -0.41, "r²SCAN+rVV10": -0.32, "optB88-vdW": -0.41, "RPBE": -0.55}, {"member": "Ru(0001)", "rev-vdW-DF2": -0.28, "r²SCAN+rVV10": -0.28, "optB88-vdW": -0.28, "RPBE": -0.28}, {"member": "W(110)", "rev-vdW-DF2": 0.52, "r²SCAN+rVV10": 0.57, "optB88-vdW": 0.58, "RPBE": 0.44}], "agreement": {"margin": 0.05, "all methods but RPBE": {"on_each_member's_sign": {"agree": 10, "disagree": 0}, "on_each_pair's_order": {"agree": 39, "disagree": 0, "too_close_to_tell": 6}}, "all methods": {"on_each_member's_sign": {"agree": 10, "disagree": 0}, "on_each_pair's_order": {"agree": 35, "disagree": 2, "too_close_to_tell": 8}}, "r²SCAN+rVV10 against rev-vdW-DF2": {"on_each_member's_sign": {"agree": 10, "disagree": 0}, "on_each_pair's_order": {"agree": 39, "disagree": 0, "too_close_to_tell": 6}, "mean_difference": 0.048, "mean_absolute_difference_as_percent_of_the_mean_size": 12.2, "mean_absolute_difference_in_changes_between_members_as_percent_of_their_mean_size": 12.3}, "optB88-vdW against rev-vdW-DF2": {"on_each_member's_sign": {"agree": 10, "disagree": 0}, "on_each_pair's_order": {"agree": 41, "disagree": 0, "too_close_to_tell": 4}, "mean_difference": 0.023, "mean_absolute_difference_as_percent_of_the_mean_size": 5.7, "mean_absolute_difference_in_changes_between_members_as_percent_of_their_mean_size": 6.0}, "RPBE against rev-vdW-DF2": {"on_each_member's_sign": {"agree": 10, "disagree": 0}, "on_each_pair's_order": {"agree": 39, "disagree": 1, "too_close_to_tell": 5}, "mean_difference": -0.07, "mean_absolute_difference_as_percent_of_the_mean_size": 15.5, "mean_absolute_difference_in_changes_between_members_as_percent_of_their_mean_size": 12.2}}}, {"quantity": "the barrier, as the rise from the reactants to the highest of them, the top and the products, in eV", "methods_and_checks": ["Plane-wave PAW DFT. rev-vdW-DF2 made the structures and vibrations, from starts that learned potentials proposed, and r²SCAN+rVV10, optB88-vdW and RPBE are single points on those structures. optB88-vdW is close kin to rev-vdW-DF2, so their agreement shows little, and RPBE has no dispersion, so it binds large fragments too weakly. A star marks what is adsorbed. Each fragment is alone in its cell on a clean face, where a film that grows is crowded and rough. Energies are electronic, with no zero-point energy unless they say so. Against 15 barriers of small molecules on Ru, Rh, Ir and NiAl, derived from measurements (three are those of functionals that match molecular beams, one of them RPBE), the mean absolute error was 0.41 eV (46% of the mean size) in rev-vdW-DF2, 0.50 (55%) in r²SCAN+rVV10, 0.35 (39%) in optB88-vdW and 0.16 (18%) in RPBE. On average rev-vdW-DF2 put the 7 from the gas 0.56 eV (77%) too low, the 5 splittings on the surface 0.29 eV (31%) too low and the 3 recombinations 0.28 eV (22%) too high. In rev-vdW-DF2, 29 differences between them of over 0.2 eV (0.87 on average) were 58% off, and 86% had the right sign. So rev-vdW-DF2 missed our pass mark (0.2 eV and 25%, with differences under 50% off and 85% right in sign). RPBE met it. Trends between faces are barely tested. No measured case had a halogen, a precursor or a large ligand, or was on Mo or a silicide."], "members": [{"member": "Ir(100)", "note": "The minimum just before the top, with the reactants side by side, lies 0.18 eV below them apart, so the barrier from there is that much higher.", "rev-vdW-DF2": 0.0, "r²SCAN+rVV10": 0.0, "optB88-vdW": 0.0, "RPBE": 0.3}, {"member": "Ir(111)", "note": "The minimum just before the top, with the reactants side by side, lies 0.33 eV below them apart, so the barrier from there is that much higher.", "rev-vdW-DF2": 0.0, "r²SCAN+rVV10": 0.0, "optB88-vdW": 0.0, "RPBE": 0.0}, {"member": "Ir(211)", "note": "The saddle's mode hardly changes the reacting O–H or H–F distance, so it's mainly another motion, such as a turn, a slide or an approach to the slab. The minimum just after the top lies 0.22 eV below the products apart, so the way back from there is that much higher. The minimum just before the top, with the reactants side by side, lies 0.16 eV below them apart, so the barrier from there is that much higher.", "rev-vdW-DF2": 0.03, "r²SCAN+rVV10": 0.02, "optB88-vdW": 0.06, "RPBE": 0.12}, {"member": "Mo(110)", "rev-vdW-DF2": 0.54, "r²SCAN+rVV10": 0.64, "optB88-vdW": 0.62, "RPBE": 0.4}, {"member": "Mo(111)", "rev-vdW-DF2": 0.48, "r²SCAN+rVV10": 0.45, "optB88-vdW": 0.52, "RPBE": 0.69}, {"member": "Mo(321)", "rev-vdW-DF2": 0.74, "r²SCAN+rVV10": 0.88, "optB88-vdW": 0.76, "RPBE": 1.07}, {"member": "Pt(111)", "note": "The minimum just before the top, with the reactants side by side, lies 0.39 eV below them apart, so the barrier from there is that much higher.", "rev-vdW-DF2": 0.0, "r²SCAN+rVV10": 0.0, "optB88-vdW": 0.0, "RPBE": 0.0}, {"member": "Rh(111)", "note": "The minimum just after the top lies 0.28 eV below the products apart, so the way back from there is that much higher. The minimum just before the top, with the reactants side by side, lies 0.27 eV below them apart, so the barrier from there is that much higher.", "rev-vdW-DF2": 0.0, "r²SCAN+rVV10": 0.0, "optB88-vdW": 0.0, "RPBE": 0.0}, {"member": "Ru(0001)", "note": "The minimum just before the top, with the reactants side by side, lies 0.22 eV below them apart, so the barrier from there is that much higher.", "rev-vdW-DF2": 0.0, "r²SCAN+rVV10": 0.0, "optB88-vdW": 0.0, "RPBE": 0.0}, {"member": "W(110)", "note": "The minimum just after the top lies 0.25 eV below the products apart, so the way back from there is that much higher.", "rev-vdW-DF2": 0.52, "r²SCAN+rVV10": 0.57, "optB88-vdW": 0.58, "RPBE": 0.44}], "agreement": {"margin": 0.05, "all methods but RPBE": {"on_each_member's_sign": {"agree": 4, "disagree": 0, "too_close_to_tell": 6}, "on_each_pair's_order": {"agree": 28, "disagree": 0, "too_close_to_tell": 17}}, "all methods": {"on_each_member's_sign": {"agree": 4, "disagree": 0, "too_close_to_tell": 6}, "on_each_pair's_order": {"agree": 27, "disagree": 3, "too_close_to_tell": 15}}, "r²SCAN+rVV10 against rev-vdW-DF2": {"on_each_member's_sign": {"agree": 4, "disagree": 0, "too_close_to_tell": 6}, "on_each_pair's_order": {"agree": 28, "disagree": 0, "too_close_to_tell": 17}, "mean_difference": 0.025, "mean_absolute_difference_as_percent_of_the_mean_size": 14.3, "mean_absolute_difference_in_changes_between_members_as_percent_of_their_mean_size": 17.6}, "optB88-vdW against rev-vdW-DF2": {"on_each_member's_sign": {"agree": 4, "disagree": 0, "too_close_to_tell": 6}, "on_each_pair's_order": {"agree": 28, "disagree": 0, "too_close_to_tell": 17}, "mean_difference": 0.023, "mean_absolute_difference_as_percent_of_the_mean_size": 10.0, "mean_absolute_difference_in_changes_between_members_as_percent_of_their_mean_size": 10.0}, "RPBE against rev-vdW-DF2": {"on_each_member's_sign": {"agree": 4, "disagree": 0, "too_close_to_tell": 6}, "on_each_pair's_order": {"agree": 27, "disagree": 1, "too_close_to_tell": 17}, "mean_difference": 0.071, "mean_absolute_difference_as_percent_of_the_mean_size": 49.8, "mean_absolute_difference_in_changes_between_members_as_percent_of_their_mean_size": 56.6}}}]}